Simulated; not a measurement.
{"formula": "CaZn2Al3", "space_group": "P6/mmm", "property": "orbital make-up of the electronic states", "method": {"name": "r²SCAN, with Löwdin's projections of the states", "program": "our DFT code", "known_error": "In our tests on 61 crystals, our DFT code and VASP agreed within 0.05 eV on a centre and 1 point on a share nine times in ten, but another choice of orbitals often changes a share by 10 to 60% of itself, and typically moves a centre by 0.1 eV, or by 0.3 for an early metal's d and 0.7 for a metal's p."}, "notes": ["Our DFT code projects the states on free atoms' orbitals, made orthogonal by Löwdin's method, and our own script averages over energy, so counts and shares are approximate.", "A shell's centre is the mean energy of the middle 80% of its filled states, over all its element's atoms, and its marks are the means around their 10% and 90% points. Its count includes its share of the bonds, so a formally empty shell has one too.", "In our tests against measurement (in arXiv:1505.05245 and arXiv:2007.11150), r²SCAN put the d states of Zn and Cd 1.6 to 3.2 eV too high.", "Energies are from the Fermi level, and states are counted down to −17 eV. A shell may have gaps between its marks, so its centre is a mean and needn't be a level. Weight in a distant band can pull a mark far out, and the centre too.", "Densities of states are of both spins, and are converged to about 5%, except beside narrow peaks and in dips. Those at the Fermi level are averaged over about 0.1 eV, so beside a steep edge they take in its tail.", "The empty d shell of Ca is projected on for the shares, and not for the counts.", "The d shell of Ca is wide enough to take in part of the neighbours' states, so its weight at the Fermi level can be too high."], "caution": "Some of these results are doubtful; see the notes after them.", "values": {"filled_shells": {"Zn 3d": {"electrons_per_atom": 9.9, "centre_eV": -8.11, "lower_mark_eV": -8.4, "upper_mark_eV": -7.8}, "Al 3p": {"electrons_per_atom": 2.9, "centre_eV": -3.68, "lower_mark_eV": -8.0, "upper_mark_eV": -0.9}}, "states_at_the_fermi_level_per_eV_per_atom": 0.43, "mean_states_per_eV_per_atom_in_ranges_from_the_fermi_level": {"−1.5 to 0 eV": 0.29, "−0.3 to 0 eV": 0.39, "0 to 0.3 eV": 0.44, "0 to 1.5 eV": 0.38}, "shares_at_the_fermi_level_percent": {"Al 3p": 37, "Ca 3d": 16, "Zn 3d": 1, "the rest": 46}, "states_at_the_fermi_level_per_eV_per_atom_of_its_element": {"Ca 3d": 0.4, "Zn 3d": 0.016, "Al 3p": 0.32}}, "structure": {"cell": {"a": 5.554, "c": 4.178}, "sites": [["Ca", "1a", 0, 0, 0], ["Zn", "2c", "1/3", "2/3", 0], ["Al", "3g", 0.5, 0, 0.5]], "relaxed_in": "r²SCAN", "starting_structure": "a calculated one from the Alexandria database"}, "ground_state": {"method": "r²SCAN", "program": "our DFT code", "energy_above_hull_meV_per_atom": 63, "magnetic_order": "none"}, "notes_on_the_results": {"notes": ["Within 1.5 eV of the Fermi level the density of states, per eV and atom and averaged over about 0.1 eV, is highest (0.45) at +0.05 eV. Within 1.5 eV of the Fermi level it is lowest (0.22) at −0.65 eV.", "The rest of the states lies in shells that aren't named, such as most elements' outer s, or in no orbital, as between the atoms. At the Fermi level it is so large that the named shells are a poor description. Most metals' empty p shells aren't projected on, so their neighbours' counts and shares take in part of that weight."]}, "run_times": {"this_property": ["Our DFT code, r²SCAN single point with density of states, 2 runs (6 atoms, 576 k-points, 3,136-point k-mesh for the density of states): 15 s each on 4 vCPUs (AMD EPYC).", "Of these, the runs added for the analysis of the shells (methods run: r²SCAN) used 60 vCPU-seconds.", "Of these, the runs added for the analysis of the Fermi level (methods run: r²SCAN) used 60 vCPU-seconds.", "A calculation may also rest on runs that weren't added for it."]}}